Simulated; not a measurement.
{"formula": "FeS2", "space_group": "Pa-3", "property": "relaxed structure and ground state", "method": {"name": "revPBE+D3", "program": "dft", "in_general": "The crystal is relaxed with density functional theory in a plane-wave PAW code, using revPBE+D3, with spin. That is revPBE, a GGA functional, with the D3(BJ) correction for dispersion forces. DFT starts from a learned potential's guess (PET-MAD or PET-OMat) where that lies near the starting structure, and from the starting structure too where the guess goes far. A few collinear magnetic orders are tried wherever a moment survives, and the relaxation keeps the starting symmetry unless such an order lowers it. All this is at 0 K, for perfectly ordered crystals, without zero-point energy, spin–orbit coupling or a Hubbard U."}, "structure": {"cell": {"a": 5.321}, "sites": [["Fe", "4a", 0, 0, 0], ["S", "8c", 0.3824, 0.3824, 0.3824]], "relaxed_in": "revPBE+D3", "starting_structure": "a measured one from the Crystallography Open Database", "before_relaxation": {"space_group": "Pa-3", "cell": {"a": 5.418}, "sites": [["Fe", "4a", 0, 0, 0], ["S", "8c", 0.3848, 0.3848, 0.3848]]}}, "values": {"volume_Å3_per_atom": 12.56, "density_g_per_cm3": 5.29, "formation_energy_eV_per_atom": -0.756, "band_gap_eV": 0.36, "least_direct_gap_eV": 0.42, "magnetic_order": "none"}, "measured": ["Measured at 295 K: a = 5.418 Å (Zuñiga-Puelles et al., Dalton Transactions, 2019; COD 7700358). The relaxed volume is 5.3% smaller. In the measured cell, the relaxed fractional coordinates put every atom within 0.03 Å of its measured place."], "notes_on_the_results": {"notes": ["Relaxed FeS₂: space group Pa-3, 12 atoms in the primitive cell, 12.56 Å³ per atom, 5.29 g/cm³", "Neighbours: Fe has 6 S at 2.22 Å [FeS₆ octahedron, angles 85 to 95°]. S has 1 S at 2.17 Å and 3 Fe at 2.22 Å. The shortest Fe–Fe distance is 3.76 Å.", "Formation energy: −0.756 eV per atom, from ferromagnetic bcc Fe (space group Im-3m) and orthorhombic S₈ (space group Fddd).", "Magnetism: no moments. No lower state came from starting with parallel or opposed spins.", "Band gap (revPBE+D3): 0.36 eV, indirect, from a point near k = (0.43, 0, 0) to Γ. The least direct gap is 0.42 eV, at Γ. Here k is in the reciprocal axes of the conventional cell."]}, "run_times": {"this_calculation": ["revPBE+D3 single point, 8 runs (12 atoms): from 3 s (5×5×5 k-mesh, light settings) to 32 s (256 k-points, spin-polarised, light settings) on 4 vCPUs (Intel Xeon), summing to 86 s.", "revPBE+D3 single point, 4 runs (spin-polarised, light settings): from 20 s (24 atoms, 5×5×5 k-mesh) to 2.5 min (24 atoms, 128 k-points) on 16 vCPUs (Intel Xeon), summing to 5.2 min.", "revPBE+D3 relaxation (12 atoms, 128 k-points, 4 steps): 7 s on 4 vCPUs (Intel Xeon).", "revPBE+D3 single point with band energies, 2 runs (12 atoms, 128 k-points): 7 s (bands at 20 k-points) and 12 s (bands at 59 k-points) on 4 vCPUs (Intel Xeon).", "s-dftd3, D3 dispersion energies at several volumes (12 atoms): 2 s on 4 vCPUs (AMD EPYC).", "Together these used 91 vCPU-minutes."]}}